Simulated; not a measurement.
{"formula": "BaCo(SO4)2", "space_group": "P-1", "property": "lattice thermal conductivity", "of": {"temperature_K": 600}, "method": {"name": "the phonons' Boltzmann equation with three-phonon, four-phonon and isotope scattering but none by spins, and wave-like tunnelling between branches, on forces from r²SCAN+U", "program": "The DFT code, phono3py 4.13 and FourPhonon 1.3, with our own scripts for the force constants", "known_error": "In our tests near 300 K, some in PBEsol, crystals that were too anharmonic for this method or had imaginary modes came out at 0.3 to 4 times the measured value."}, "notes": ["The crystal is taken as perfectly ordered, and any mixing of its elements on one kind of site, as in a solid solution, would usually lower the conductivity, and greatly if their masses differ widely.", "The forces are those of the antiferromagnetic state that was calculated, at 0 K. Heat that the spins carry is left out, and so is their scattering of phonons. That scattering would lower the lattice's part, above all where the spins are disordered. In our test at 300 K, MnF₂, MnO and MnTe, and NiO and Fe₂O₃ with a U, came out at 0.7 to 1.4 times their measured conductivities, but Cr₂O₃ at 3.4 times.", "An element's sites are numbered in the order in which the structure lists them.", "Wavevectors q are in the reciprocal axes of the conventional cell.", "The remaining notes are on the crystal's structure and ground state.", "The crystal's structure is within 0.1 Å of space group C2/m.", "In our tests on oxides, the gap in r²SCAN with a U missed measured ones by 0.5 eV on average, and was about as often too wide as too narrow.", "r²SCAN+U can choose the wrong magnetic order, or give one to a crystal that really has none.", "With a U, an order of the d orbitals can distort a crystal far more than it really does."], "caution": "Some of these results are doubtful; see the notes after them.", "values": {"conductivity_W_per_m_K": null}, "structure": {"cell": {"a": 4.86, "b": 4.881, "c": 7.813, "alpha": 85.57, "beta": 85.09, "gamma": 65.11}, "sites": [["Ba", "1a", 0, 0, 0], ["Co", "1b", 0, 0, 0.5], ["S", "2i", 0.3742, 0.3754, 0.2905], ["O", "2i", 0.2396, 0.7107, 0.301], ["O", "2i", 0.2464, 0.2435, 0.4308], ["O", "2i", 0.2909, 0.7442, 0.6984], ["O", "2i", 0.3183, 0.3111, 0.1167]], "relaxed_in": "r²SCAN+U (U = 2.3 eV on Co)", "starting_structure": "a calculated one, made by putting other elements into a structure from the Materials Project or the Crystallography Open Database and relaxing it with the learned potential PET-OMat"}, "ground_state": {"method": "r²SCAN+U", "program": "dft", "energy_above_hull_meV_per_atom": 19, "magnetic_order": "antiferromagnetic"}, "notes_on_the_results": {"notes": ["Those differ slightly, which adds to the error of any difference between the runs, and can by itself fail a check.", "The conductivity isn't settled, since the calculation gives its phonons a mean width of 18.8% of their frequencies, counting none as over 100%, which is too wide for the method, whose limit is 8%. That width may be the method's error, since the crystal has stiff bonds, with phonons up to 1264 cm⁻¹, and where such bonds swing, as in a molecular ion, this method can overstate four-phonon scattering. Without four-phonon scattering, whose calculated rates are unsure once they are so high, the mean width would be 7.2%. The fitted force constants give no imaginary phonon.", "The solution itself came to 0.80 W/(m K), as a mean over directions. That and the figures below may be far off, and count as no values. In our tests, crystals that were too anharmonic mostly came out at 0.4 to 0.9 times their measured conductivities, but CuI at 4 times. The force constants were fitted to the forces in 70 randomly displaced supercells, with Born charges found by perturbation theory with PBEsol+U, on the crystal as relaxed in that, with a U of 3.32 eV on Co.", "By direction, the solution came to 0.84 W/(m K) along a, 0.83 along b and 0.68 along c, and its principal values are 0.68, 0.80 and 0.92. The lowest lies 3° from c.", "The heat capacity is 2.56 MJ/(m³ K). In displacements as large as classical thermal motion's, the cubic forces are 18% of the harmonic ones. The strongest bonds set that figure, which says little of a loosely held atom. Over all the modes, most of which carry little heat, the phonons' widths are on average 18.8% of their frequencies, and would be 7.2% without four-phonon scattering. Four-phonon collisions make 49% of the scattering of those that carry the heat.", "Half of the heat is carried by phonons below 110 cm⁻¹, and nine tenths below 601, in a spectrum that reaches 1264 and whose widest gap runs from 672 to 988. Half is carried by free paths of over 0.49 nm, in modes that hold 4.9% of the heat capacity. Half is carried by phonons that are faster than 2.1 km/s, and half by those that live longer than 0.26 ps. These medians follow whichever modes still carry the heat, so more scattering can raise them.", "By frequency, in steps of 200 cm⁻¹ from zero, the shares of the heat are 70, 15, 4, 3, 0 and 5%, with 2% above 1200. By branch, counted from the lowest at each wavevector, the first 6 carry 8, 18, 15, 4, 4 and 2%, and the other 30 together 49%.", "These are the 8 modes with the largest shares of the heat on this mesh of 847 wavevectors, each with its number of equivalent wavevectors, its frequency, speed and lifetime, and their joint share: branch 3 at q = (1/11, 1/11, 0), ×2, 30 cm⁻¹, 4.2 km/s, 5.8 ps, 4.2%; branch 3 at q = (0, 1/11, 0), ×2, 37 cm⁻¹, 5.4 km/s, 1.5 ps, 1.8%; branch 3 at q = (1/11, 0, 0), ×2, 37 cm⁻¹, 5.3 km/s, 1.6 ps, 1.8%; branch 2 at q = (1/11, 1/11, 1/7), ×2, 25 cm⁻¹, 2.9 km/s, 3.9 ps, 1.1%; branch 2 at q = (1/11, 0, 0), ×2, 23 cm⁻¹, 3.1 km/s, 2.7 ps, 1.1%; branch 3 at q = (1/11, 1/11, −1/7), ×2, 36 cm⁻¹, 4.0 km/s, 2.0 ps, 1.0%; branch 3 at q = (0, 0, 1/7), ×2, 32 cm⁻¹, 5.1 km/s, 0.98 ps, 0.9%; branch 2 at q = (1/11, 0, 1/7), ×2, 25 cm⁻¹, 2.6 km/s, 3.8 ps, 0.9%. The modes nearest Γ also stand for the longer waves that the mesh misses, so their shares, and those of the lowest frequencies, depend on the mesh. The four-phonon rates are sampled at random, so the lifetime and share of a mode that is scattered mostly that way can be far off.", "It would be 56% higher without four-phonon scattering, the same with one isotope of each element, and the same by relaxation times, which treat every collision as resisting the flow. Tunnelling between modes gives 66% of it, or 0.53 W/(m K), which is left out of the shares of the heat above. Our own correction for the longest sound waves, which phono3py's mesh samples poorly, gives 3% of the conductivity. In grains of 100 nm, whose walls scatter every phonon, it is 0.79 W/(m K), or 99% as much. That includes 0.53 W/(m K) of tunnelling, which was calculated again with the walls' scattering added to the modes' widths. Of the heat in those grains, tunnelling aside, half is carried below 116 cm⁻¹ and nine tenths below 603, and the lowest three branches carry 40%. With tunnelling, the conductivity within such a grain is 0.83 W/(m K) along a, 0.83 along b and 0.68 along c. Tunnelling isn't calculated again for the mean values without four-phonon scattering and with one isotope of each element, but is held at 0.53 W/(m K).", "By the fitted force constants, the lowest optical mode at Γ is 53 cm⁻¹, with 64% of its kinetic energy on O (20% on O4 and 16% on O2) and 30% on Ba; and the lowest mode of the waves that double the cell, at q = (1/2, 1/2, 1/2), is 25 cm⁻¹, with 69% of its kinetic energy on Ba and 29% on O (13% on O1 and 13% on O3). Under 40 cm⁻¹ the fit can be off by tens of cm⁻¹, and can hide a weak instability. A mode can be low because its atoms are heavy, so these shares needn't show which atom is held most loosely.", "At 600 K its phonons are strongly damped. Heat then also shifts their frequencies, which is left out, and can change the value by a third or more. The widths and the four-phonon share may be too high, and the conductivity too low, since the crystal has stiff bonds, with phonons up to 1264 cm⁻¹, and where such bonds swing, as in a molecular ion, this method can overstate four-phonon scattering.", "A separate calculation of its harmonic spectrum, by frozen waves, found no imaginary mode at its own wavevectors.", "The remaining notes are on the crystal's structure and ground state.", "The crystal's relaxation began in space group C2/m with 12 atoms in the primitive cell, and didn't keep that symmetry."]}, "run_times": {"this_property": ["Drawing of randomly displaced supercells: 2 s on 4 vCPUs (AMD EPYC).", "r²SCAN+U single point, 63 runs (spin-polarised): from 36 s (72 atoms, 4 k-points) to 10 min (120 atoms, 2×2×2 k-mesh) on 16 vCPUs, summing to 3.0 h.", "r²SCAN+U single point, 7 runs (spin-polarised): from 22 min (120 atoms, 2 k-points) to 34 min (120 atoms, 3 k-points) on 16 vCPUs (AMD EPYC), summing to 3.3 h.", "r²SCAN+U single point, 4 runs (120 atoms, 4 k-points, spin-polarised): 20 to 30 min each on 32 vCPUs (AMD EPYC), summing to 1.7 h.", "r²SCAN+U single point, with its SCF unconverged, 4 runs (120 atoms, 4 k-points, spin-polarised): 15 to 19 min each on 16 vCPUs (AMD EPYC), summing to 67 min.", "PBEsol+U single point, 4 runs (24 atoms, spin-polarised): from 12 s (16 k-points, light settings) to 32 s (45 k-points) on 4 vCPUs (Intel Xeon), summing to 81 s.", "PBEsol+U single point (24 atoms, 128 k-points, spin-polarised): 4 s on one H100 GPU.", "PBEsol+U search for the lowest filling of the orbitals, 2 runs (24 atoms, 12 k-points, spin-polarised, light settings): 10 to 89 s each on 4 vCPUs.", "PBEsol+U relaxation (24 atoms, 45 k-points, spin-polarised, 6 steps): 5 s on one H100 GPU.", "PBEsol+U single point with band energies (24 atoms, 128 k-points, bands at 146 k-points, spin-polarised): 36 s on 16 vCPUs (AMD EPYC).", "PBEsol+U single point with band energies (24 atoms, 128 k-points, bands at 45 k-points, spin-polarised): 4 s on one H100 GPU.", "PBEsol+U DFPT permittivity and Born charges with their ground state (24 atoms, 45 k-points, spin-polarised): 57 s on one H100 GPU.", "phono3py and FourPhonon, phonon Boltzmann transport with three-phonon scattering and randomly sampled four-phonon processes, after a fit of force constants to given forces (12 atoms, 847 three-phonon q-points): 15 min on 16 vCPUs (AMD EPYC).", "Together these used 178 vCPU-hours and 70 s of an H100."]}}